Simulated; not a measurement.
{"material": "amorphous Zr₀.₆Zn₀.₄O₁.₆ on GaN", "family": "amorphous insulators on GaN and silicon carbide", "design": {"channel": "GaN", "host": "Zr", "guest": "Zn", "share": 0.4, "nitrogen": 0}, "what": "one periodic stack of amorphous Zr₀.₆Zn₀.₄O₁.₆ and GaN(0001), with two interfaces", "formula": "Ga120Zn18Zr27H18N120O81", "method": "Quenched from the melt with the learned potential PET-MAD, and partly relaxed in r²SCAN with the channel's inner planes held. The barriers use this stack's line-up, HSE06 edges for the channel, and dielectric-dependent PBE0 edges for the vibrating glass. The channel is two mirrored halves, whose backs are capped with hydrogen and face each other across a gap.", "check_against_measurements": {"summary": "Barriers for holes were compared with 18 photoemission values from three groups, mostly of simple oxides on GaN. A change of insulator within one group's values was 0.63 eV off, against 1.03 eV for predicting no change, but among the metal oxides alone it was hardly better than predicting no change. Barriers for electrons failed the same check (1.6 eV off, no better than no change), and oxynitrides, the interface's own dipole and the other properties are unchecked.", "properties": {"barrier for holes": {"bar": "missed, with an error in a change of 0.63 eV, where 0.5 was allowed and predicting no change gives 1.03", "least_change_taken_as_resolved": "0.65 eV"}}, "failed": {"barrier for electrons": "an error in a change of 1.63 eV, against a bar of 0.50 and 1.60 for predicting no change"}}, "known_limit": "Against 12 measured cases on GaN and SiC, ten of this method's conduction edges were within about 0.8 eV, as often high as low. MgO's was about 3 eV too low, and that of an oxide of Al and Ti 1.5 eV too high. So a change in the barrier for electrons between insulators was no better than predicting none.", "caveats": ["By our own rule, a cell is partly crystallised if its cations' strongest Bragg peak is over half a perfect crystal's. Glassy ones have 0.15 to 0.4 of it, and some lie between.", "The hybrid's gaps of these glasses can miss those of real films by about 2 eV either way. Silica's is 9.9 eV against a measured 8.9 (Afanas'ev and Stesmans, 2000), and MgO's barriers on GaN are 2.3 eV for holes and 0.1 for electrons, against a measured 1.2 and 2.8 (Supardan and colleagues, 2019)."], "against_photoemission": "This very pair wasn't compared. In the check's ZrO₂ on GaN, the insulator's conduction edge over the channel's valence edge is 0.32 eV below one group's measured value, and the barrier for holes is 0.75 eV above one group's measured value. This design may miss by another amount.", "quench_ps": 13.8, "partly_crystallised": false, "strongest_bragg_peak_of_the_cations": 0.282, "barriers_ev": {"electrons": 1.641, "holes": 0.49}, "r2scan_gap_at_one_k_point_ev": 2.297, "largest_force_left_ev_angstrom": 0.08, "structure_from_learned_potential": {"lattice_angstrom": [[9.567, 5.524, 0.0], [-9.567, 5.524, 0.0], [0.0, 0.0, 46.745]], "sites_fractional": [["Ga", 0.008, 0.5019, 0.6013], ["Ga", 0.1751, 0.8393, 0.5983], ["Ga", 0.0071, 0.0025, 0.6001], ["Ga", 0.1661, 0.3338, 0.5983], ["Ga", 0.3397, 0.6715, 0.6004], ["Ga", 0.338, 0.1738, 0.5974], ["Ga", 0.5105, 0.5068, 0.5987], ["Ga", 0.6744, 0.8362, 0.6006], ["Ga", 0.5049, 0.0039, 0.6015], ["Ga", 0.6723, 0.3342, 0.6007], ["Ga", 0.8427, 0.67, 0.6003], ["Ga", 0.8399, 0.1684, 0.5999], ["N", 0.1731, 0.6707, 0.5863], ["N", 0.3419, 0.0071, 0.5862], ["N", 0.169, 0.1684, 0.5853], ["N", 0.3388, 0.5033, 0.5871], ["N", 0.5074, 0.8384, 0.5872], ["N", 0.5083, 0.3392, 0.586], ["N", 0.6758, 0.6714, 0.5864], ["N", 0.8396, 0.0015, 0.5867], ["N", 0.6712, 0.1661, 0.5867], ["N", 0.8398, 0.5019, 0.5875], ["N", 0.0063, 0.8364, 0.586], ["N", 0.0018, 0.335, 0.5857], ["Ga", 0.1671, 0.6666, 0.5447], ["Ga", 0.335, 0.0007, 0.5443], ["Ga", 0.1662, 0.1663, 0.544], ["Ga", 0.3341, 0.5008, 0.5447], ["Ga", 0.5012, 0.8344, 0.5451], ["Ga", 0.5018, 0.3344, 0.5443], ["Ga", 0.6683, 0.6678, 0.5445], ["Ga", 0.834, 0.0002, 0.5449], ["Ga", 0.667, 0.1662, 0.545], ["Ga", 0.8344, 0.5002, 0.5453], ["Ga", 0.0005, 0.8337, 0.5445], ["Ga", 0.9996, 0.3336, 0.5443], ["N", 0.0, 0.5, 0.531], ["N", 0.1667, 0.8333, 0.531], ["N", 0.0, 0.0, 0.531], ["N", 0.1667, 0.3333, 0.531], ["N", 0.3333, 0.6667, 0.531], ["N", 0.3333, 0.1667, 0.531], ["N", 0.5, 0.5, 0.531], ["N", 0.6667, 0.8333, 0.531], ["N", 0.5, 0.0, 0.531], ["N", 0.6667, 0.3333, 0.531], ["N", 0.8333, 0.6667, 0.531], ["N", 0.8333, 0.1667, 0.531], ["Ga", 0.0, 0.5, 0.4891], ["Ga", 0.1667, 0.8333, 0.4891], ["Ga", 0.0, 0.0, 0.4891], ["Ga", 0.1667, 0.3333, 0.4891], ["Ga", 0.3333, 0.6667, 0.4891], ["Ga", 0.3333, 0.1667, 0.4891], ["Ga", 0.5, 0.5, 0.4891], ["Ga", 0.6667, 0.8333, 0.4891], ["Ga", 0.5, 0.0, 0.4891], ["Ga", 0.6667, 0.3333, 0.4891], ["Ga", 0.8333, 0.6667, 0.4891], ["Ga", 0.8333, 0.1667, 0.4891], ["N", 0.1667, 0.6667, 0.4754], ["N", 0.3333, 1.0, 0.4754], ["N", 0.1667, 0.1667, 0.4754], ["N", 0.3333, 0.5, 0.4754], ["N", 0.5, 0.8333, 0.4754], ["N", 0.5, 0.3333, 0.4754], ["N", 0.6667, 0.6667, 0.4754], ["N", 0.8333, 1.0, 0.4754], ["N", 0.6667, 0.1667, 0.4754], ["N", 0.8333, 0.5, 0.4754], ["N", 0.0, 0.8333, 0.4754], ["N", 1.0, 0.3333, 0.4754], ["Ga", 0.1667, 0.6667, 0.4335], ["Ga", 0.3333, 1.0, 0.4335], ["Ga", 0.1667, 0.1667, 0.4335], ["Ga", 0.3333, 0.5, 0.4335], ["Ga", 0.5, 0.8333, 0.4335], ["Ga", 0.5, 0.3333, 0.4335], ["Ga", 0.6667, 0.6667, 0.4335], ["Ga", 0.8333, 1.0, 0.4335], ["Ga", 0.6667, 0.1667, 0.4335], ["Ga", 0.8333, 0.5, 0.4335], ["Ga", 0.0, 0.8333, 0.4335], ["Ga", 1.0, 0.3333, 0.4335], ["N", 0.0, 0.5, 0.4199], ["N", 0.1667, 0.8333, 0.4199], ["N", 0.0, 0.0, 0.4199], ["N", 0.1667, 0.3333, 0.4199], ["N", 0.3333, 0.6667, 0.4199], ["N", 0.3333, 0.1667, 0.4199], ["N", 0.5, 0.5, 0.4199], ["N", 0.6667, 0.8333, 0.4199], ["N", 0.5, 0.0, 0.4199], ["N", 0.6667, 0.3333, 0.4199], ["N", 0.8333, 0.6667, 0.4199], ["N", 0.8333, 0.1667, 0.4199], ["Ga", 0.0, 0.5, 0.378], ["Ga", 0.1667, 0.8333, 0.378], ["Ga", 0.0, 0.0, 0.378], ["Ga", 0.1667, 0.3333, 0.378], ["Ga", 0.3333, 0.6667, 0.378], ["Ga", 0.3333, 0.1667, 0.378], ["Ga", 0.5, 0.5, 0.378], ["Ga", 0.6667, 0.8333, 0.378], ["Ga", 0.5, 0.0, 0.378], ["Ga", 0.6667, 0.3333, 0.378], ["Ga", 0.8333, 0.6667, 0.378], ["Ga", 0.8333, 0.1667, 0.378], ["N", 0.1667, 0.6667, 0.3643], ["N", 0.3333, 1.0, 0.3643], ["N", 0.1667, 0.1667, 0.3643], ["N", 0.3333, 0.5, 0.3643], ["N", 0.5, 0.8333, 0.3643], ["N", 0.5, 0.3333, 0.3643], ["N", 0.6667, 0.6667, 0.3643], ["N", 0.8333, 1.0, 0.3643], ["N", 0.6667, 0.1667, 0.3643], ["N", 0.8333, 0.5, 0.3643], ["N", 0.0, 0.8333, 0.3643], ["N", 1.0, 0.3333, 0.3643], ["H", 0.3333, 1.0, 0.3425], ["H", 0.1667, 0.1667, 0.3425], ["H", 0.3333, 0.5, 0.3425], ["H", 0.5, 0.8333, 0.3425], ["H", 0.6667, 0.6667, 0.3425], ["H", 0.6667, 0.1667, 0.3425], ["H", 0.8333, 0.5, 0.3425], ["H", 0.0, 0.8333, 0.3425], ["H", 1.0, 0.3333, 0.3425], ["Ga", 0.9938, 0.4981, 0.0028], ["Ga", 0.1606, 0.8304, 0.0019], ["Ga", 0.9986, 0.0061, 0.9994], ["Ga", 0.1662, 0.3417, 0.9998], ["Ga", 0.333, 0.6722, 0.0002], ["Ga", 0.3301, 0.1708, 0.0016], ["Ga", 0.4963, 0.5022, 0.0012], ["Ga", 0.6654, 0.8378, 0.9981], ["Ga", 0.4991, 0.0021, 0.0006], ["Ga", 0.6618, 0.336, 0.0], ["Ga", 0.8289, 0.6667, 0.9973], ["Ga", 0.8314, 0.17, 0.9996], ["N", 0.1638, 0.6664, 0.0145], ["N", 0.3293, 0.0007, 0.0133], ["N", 0.1644, 0.1724, 0.0136], ["N", 0.3316, 0.5052, 0.0142], ["N", 0.5009, 0.8375, 0.0139], ["N", 0.4964, 0.3352, 0.0146], ["N", 0.666, 0.6709, 0.0122], ["N", 0.8307, 0.0027, 0.0132], ["N", 0.6649, 0.1699, 0.0135], ["N", 0.827, 0.5024, 0.014], ["N", 0.995, 0.8355, 0.0125], ["N", 0.9972, 0.3326, 0.0143], ["Ga", 0.167, 0.6665, 0.056], ["Ga", 0.3333, 0.0002, 0.0556], ["Ga", 0.1661, 0.1675, 0.0554], ["Ga", 0.3329, 0.5005, 0.0557], ["Ga", 0.5008, 0.8337, 0.0554], ["Ga", 0.5, 0.3336, 0.056], ["Ga", 0.6674, 0.6679, 0.0547], ["Ga", 0.8327, 0.0002, 0.0551], ["Ga", 0.667, 0.1673, 0.0554], ["Ga", 0.8319, 0.5006, 0.0555], ["Ga", 0.9984, 0.8334, 0.055], ["Ga", 0.9997, 0.3325, 0.0558], ["N", 0.0, 0.5, 0.0693], ["N", 0.1667, 0.8333, 0.0693], ["N", 0.0, 0.0, 0.0693], ["N", 0.1667, 0.3333, 0.0693], ["N", 0.3333, 0.6667, 0.0693], ["N", 0.3333, 0.1667, 0.0693], ["N", 0.5, 0.5, 0.0693], ["N", 0.6667, 0.8333, 0.0693], ["N", 0.5, 0.0, 0.0693], ["N", 0.6667, 0.3333, 0.0693], ["N", 0.8333, 0.6667, 0.0693], ["N", 0.8333, 0.1667, 0.0693], ["Ga", 0.0, 0.5, 0.1111], ["Ga", 0.1667, 0.8333, 0.1111], ["Ga", 0.0, 0.0, 0.1111], ["Ga", 0.1667, 0.3333, 0.1111], ["Ga", 0.3333, 0.6667, 0.1111], ["Ga", 0.3333, 0.1667, 0.1111], ["Ga", 0.5, 0.5, 0.1111], ["Ga", 0.6667, 0.8333, 0.1111], ["Ga", 0.5, 0.0, 0.1111], ["Ga", 0.6667, 0.3333, 0.1111], ["Ga", 0.8333, 0.6667, 0.1111], ["Ga", 0.8333, 0.1667, 0.1111], ["N", 0.1667, 0.6667, 0.1248], ["N", 0.3333, 1.0, 0.1248], ["N", 0.1667, 0.1667, 0.1248], ["N", 0.3333, 0.5, 0.1248], ["N", 0.5, 0.8333, 0.1248], ["N", 0.5, 0.3333, 0.1248], ["N", 0.6667, 0.6667, 0.1248], ["N", 0.8333, 1.0, 0.1248], ["N", 0.6667, 0.1667, 0.1248], ["N", 0.8333, 0.5, 0.1248], ["N", 0.0, 0.8333, 0.1248], ["N", 1.0, 0.3333, 0.1248], ["Ga", 0.1667, 0.6667, 0.1667], ["Ga", 0.3333, 1.0, 0.1667], ["Ga", 0.1667, 0.1667, 0.1667], ["Ga", 0.3333, 0.5, 0.1667], ["Ga", 0.5, 0.8333, 0.1667], ["Ga", 0.5, 0.3333, 0.1667], ["Ga", 0.6667, 0.6667, 0.1667], ["Ga", 0.8333, 1.0, 0.1667], ["Ga", 0.6667, 0.1667, 0.1667], ["Ga", 0.8333, 0.5, 0.1667], ["Ga", 0.0, 0.8333, 0.1667], ["Ga", 1.0, 0.3333, 0.1667], ["N", 0.0, 0.5, 0.1804], ["N", 0.1667, 0.8333, 0.1804], ["N", 0.0, 0.0, 0.1804], ["N", 0.1667, 0.3333, 0.1804], ["N", 0.3333, 0.6667, 0.1804], ["N", 0.3333, 0.1667, 0.1804], ["N", 0.5, 0.5, 0.1804], ["N", 0.6667, 0.8333, 0.1804], ["N", 0.5, 0.0, 0.1804], ["N", 0.6667, 0.3333, 0.1804], ["N", 0.8333, 0.6667, 0.1804], ["N", 0.8333, 0.1667, 0.1804], ["Ga", 0.0, 0.5, 0.2222], ["Ga", 0.1667, 0.8333, 0.2222], ["Ga", 0.0, 0.0, 0.2222], ["Ga", 0.1667, 0.3333, 0.2222], ["Ga", 0.3333, 0.6667, 0.2222], ["Ga", 0.3333, 0.1667, 0.2222], ["Ga", 0.5, 0.5, 0.2222], ["Ga", 0.6667, 0.8333, 0.2222], ["Ga", 0.5, 0.0, 0.2222], ["Ga", 0.6667, 0.3333, 0.2222], ["Ga", 0.8333, 0.6667, 0.2222], ["Ga", 0.8333, 0.1667, 0.2222], ["N", 0.1667, 0.6667, 0.2359], ["N", 0.3333, 1.0, 0.2359], ["N", 0.1667, 0.1667, 0.2359], ["N", 0.3333, 0.5, 0.2359], ["N", 0.5, 0.8333, 0.2359], ["N", 0.5, 0.3333, 0.2359], ["N", 0.6667, 0.6667, 0.2359], ["N", 0.8333, 1.0, 0.2359], ["N", 0.6667, 0.1667, 0.2359], ["N", 0.8333, 0.5, 0.2359], ["N", 0.0, 0.8333, 0.2359], ["N", 1.0, 0.3333, 0.2359], ["H", 0.3333, 1.0, 0.2578], ["H", 0.1667, 0.1667, 0.2578], ["H", 0.3333, 0.5, 0.2578], ["H", 0.5, 0.8333, 0.2578], ["H", 0.6667, 0.6667, 0.2578], ["H", 0.6667, 0.1667, 0.2578], ["H", 0.8333, 0.5, 0.2578], ["H", 0.0, 0.8333, 0.2578], ["H", 1.0, 0.3333, 0.2578], ["O", 0.1632, 0.3211, 0.6375], ["O", 0.2512, 0.4364, 0.6889], ["O", 0.6756, 0.6208, 0.782], ["O", 0.3609, 0.4617, 0.7928], ["O", 0.9602, 0.7172, 0.7911], ["Zn", 0.0611, 0.379, 0.6674], ["O", 0.3342, 0.2221, 0.7507], ["O", 0.8608, 0.8391, 0.6846], ["O", 0.9743, 0.4856, 0.9641], ["O", 0.1561, 0.8149, 0.9612], ["O", 0.3831, 0.2759, 0.6893], ["Zn", 0.1585, 0.1963, 0.9404], ["O", 0.0104, 0.9933, 0.6401], ["O", 0.2274, 0.7453, 0.8053], ["Zn", 0.9462, 0.1094, 0.7397], ["O", 0.8045, 0.2838, 0.8469], ["Zr", 0.5202, 0.8398, 0.6661], ["Zn", 0.8987, 0.5235, 0.7026], ["Zr", 0.4794, 0.3437, 0.9347], ["O", 0.3053, 0.3169, 0.9116], ["Zn", 0.1829, 0.6806, 0.6554], ["O", 0.5741, 0.8367, 0.7471], ["O", 0.3186, 0.3675, 0.8536], ["O", 0.7787, 0.3356, 0.9079], ["O", 0.5513, 0.1683, 0.6912], ["O", 0.6102, 0.6019, 0.8389], ["O", 0.6036, 0.4969, 0.9067], ["O", 0.638, 0.3506, 0.7468], ["Zn", 0.8525, 0.7927, 0.7685], ["Zr", 0.2518, 0.3039, 0.7234], ["O", 0.6509, 0.1429, 0.7942], ["O", 0.34, 0.1992, 0.6368], ["Zr", 0.1319, 0.2789, 0.8739], ["Zr", 0.6197, 0.2433, 0.8297], ["O", 0.0052, 0.205, 0.9134], ["O", 0.1671, 0.0727, 0.8025], ["Zr", 0.0064, 0.6429, 0.9382], ["O", 0.7517, 0.4175, 0.8], ["O", 0.1837, 0.8522, 0.7502], ["Zn", 0.7504, 0.6725, 0.9218], ["O", 0.7171, 0.5222, 0.692], ["O", 0.5238, 0.5174, 0.6395], ["O", 0.703, 0.4437, 0.8541], ["Zr", 0.308, 0.9891, 0.9404], ["Zr", 0.91, 0.4612, 0.8757], ["O", 0.173, 0.3671, 0.96], ["O", 0.8323, 0.9664, 0.7952], ["O", 0.841, 0.6573, 0.9575], ["O", 0.0623, 0.6933, 0.6871], ["Zr", 0.791, 0.5996, 0.8219], ["Zr", 0.0071, 0.8749, 0.8815], ["Zr", 0.0309, 0.8397, 0.665], ["Zn", 0.3441, 0.5229, 0.9406], ["Zn", 0.0993, 0.7785, 0.8268], ["O", 0.3509, 0.6898, 0.9613], ["Zr", 0.6748, 0.9824, 0.7786], ["O", 0.3173, 0.164, 0.9611], ["O", 0.063, 0.4094, 0.8652], ["O", 0.4829, 0.3059, 0.8071], ["Zn", 0.5213, 0.6425, 0.8065], ["O", 0.8258, 0.1804, 0.9594], ["O", 0.5413, 0.8241, 0.8055], ["Zn", 0.1916, 0.4468, 0.7762], ["O", 0.6275, 0.3175, 0.9609], ["O", 0.0514, 0.5285, 0.9117], ["O", 0.9275, 0.6739, 0.9002], ["Zn", 0.2884, 0.2788, 0.8145], ["O", 0.9137, 0.822, 0.8411], ["O", 0.4987, 0.0067, 0.6429], ["O", 0.0472, 0.5065, 0.6392], ["Zn", 0.013, 0.3649, 0.9374], ["Zr", 0.3703, 0.0307, 0.8762], ["Zr", 0.8434, 0.0159, 0.9324], ["O", 0.3678, 0.8921, 0.9092], ["O", 0.475, 0.1611, 0.9165], ["Zr", 0.5207, 0.4411, 0.8663], ["O", 0.6685, 0.0156, 0.9153], ["Zr", 0.9936, 0.0263, 0.8223], ["O", 0.2132, 0.9769, 0.6887], ["O", 0.0257, 0.1539, 0.6964], ["O", 0.186, 0.9072, 0.8577], ["Zr", 0.4933, 0.8247, 0.931], ["O", 0.9336, 0.5203, 0.7432], ["O", 0.8466, 0.8666, 0.9082], ["O", 0.6745, 0.8611, 0.9584], ["O", 0.6989, 0.0133, 0.6827], ["O", 0.0121, 0.4379, 0.7883], ["O", 0.3723, 0.7944, 0.6977], ["Zr", 0.3826, 0.0927, 0.666], ["O", 0.2505, 0.6199, 0.7505], ["Zr", 0.8853, 0.0296, 0.6691], ["O", 0.8901, 0.3525, 0.6876], ["Zr", 0.7246, 0.21, 0.667], ["O", 0.8064, 0.1576, 0.7515], ["Zn", 0.2268, 0.8296, 0.7127], ["O", 0.1822, 0.9875, 0.9091], ["O", 0.4282, 0.4895, 0.736], ["Zr", 0.6684, 0.1886, 0.9339], ["Zr", 0.692, 0.6563, 0.6682], ["O", 0.1135, 0.2872, 0.7507], ["O", 0.1886, 0.8567, 0.6378], ["O", 0.4831, 0.019, 0.8442], ["O", 0.6711, 0.3076, 0.6389], ["Zn", 0.1719, 0.0223, 0.7614], ["Zn", 0.9782, 0.3513, 0.8252], ["O", 0.9778, 0.9554, 0.7477], ["Zr", 0.1013, 0.6648, 0.77], ["O", 0.3577, 0.6985, 0.6399], ["Zn", 0.4052, 0.8608, 0.8198], ["O", 0.4892, 0.0021, 0.9606], ["O", 0.4805, 0.4833, 0.9622], ["Zr", 0.5143, 0.4055, 0.7701], ["O", 0.6773, 0.8299, 0.6406], ["O", 0.961, 0.6004, 0.8432], ["O", 0.9987, 0.0367, 0.9604], ["O", 0.0639, 0.2332, 0.8273], ["O", 0.8573, 0.6876, 0.6401], ["O", 0.0407, 0.0674, 0.867], ["Zn", 0.5763, 0.3423, 0.7082], ["O", 0.4605, 0.6593, 0.9117], ["Zr", 0.3402, 0.3768, 0.6582], ["Zr", 0.8077, 0.3386, 0.7658], ["Zr", 0.4269, 0.6767, 0.7276], ["O", 0.5471, 0.693, 0.6891], ["O", 0.8534, 0.1627, 0.6398], ["O", 0.4645, 0.2299, 0.8621]]}, "structure_after_r2scan": {"lattice_angstrom": [[9.567, 5.524, 0.0], [-9.567, 5.524, 0.0], [0.0, 0.0, 46.745]], "sites_fractional": [["Ga", 0.0085, 0.5022, 0.6021], ["Ga", 0.1743, 0.8381, 0.5992], ["Ga", 0.0053, 0.0007, 0.6003], ["Ga", 0.1655, 0.3327, 0.5985], ["Ga", 0.3391, 0.6702, 0.6001], ["Ga", 0.3371, 0.1732, 0.5977], ["Ga", 0.5083, 0.5043, 0.599], ["Ga", 0.6722, 0.8346, 0.6008], ["Ga", 0.5039, 0.0026, 0.6015], ["Ga", 0.672, 0.3333, 0.6006], ["Ga", 0.8404, 0.6681, 0.6004], ["Ga", 0.8385, 0.167, 0.6001], ["N", 0.1726, 0.6703, 0.5865], ["N", 0.3406, 0.006, 0.5865], ["N", 0.1677, 0.167, 0.5854], ["N", 0.3378, 0.5016, 0.5869], ["N", 0.5067, 0.8379, 0.5869], ["N", 0.5076, 0.3381, 0.5859], ["N", 0.6739, 0.6699, 0.5865], ["N", 0.8381, 1.0, 0.5868], ["N", 0.6705, 0.165, 0.5867], ["N", 0.8401, 0.5013, 0.5876], ["N", 0.0055, 0.8348, 0.5863], ["N", 0.0011, 0.3346, 0.5861], ["Ga", 0.1669, 0.6666, 0.5449], ["Ga", 0.3348, 0.0005, 0.5446], ["Ga", 0.166, 0.1662, 0.5441], ["Ga", 0.3339, 0.5005, 0.5448], ["Ga", 0.5012, 0.8346, 0.5451], ["Ga", 0.5017, 0.3343, 0.5444], ["Ga", 0.6681, 0.6676, 0.5447], ["Ga", 0.8339, 0.0, 0.545], ["Ga", 0.6669, 0.166, 0.5451], ["Ga", 0.8346, 0.5002, 0.5455], ["Ga", 0.0005, 0.8335, 0.5447], ["Ga", 0.9995, 0.3338, 0.5447], ["N", 0.0, 0.5, 0.531], ["N", 0.1667, 0.8333, 0.531], ["N", 0.0, 0.0, 0.531], ["N", 0.1667, 0.3333, 0.531], ["N", 0.3333, 0.6667, 0.531], ["N", 0.3333, 0.1667, 0.531], ["N", 0.5, 0.5, 0.531], ["N", 0.6667, 0.8333, 0.531], ["N", 0.5, 0.0, 0.531], ["N", 0.6667, 0.3333, 0.531], ["N", 0.8333, 0.6667, 0.531], ["N", 0.8333, 0.1667, 0.531], ["Ga", 0.0, 0.5, 0.4891], ["Ga", 0.1667, 0.8333, 0.4891], ["Ga", 0.0, 0.0, 0.4891], ["Ga", 0.1667, 0.3333, 0.4891], ["Ga", 0.3333, 0.6667, 0.4891], ["Ga", 0.3333, 0.1667, 0.4891], ["Ga", 0.5, 0.5, 0.4891], ["Ga", 0.6667, 0.8333, 0.4891], ["Ga", 0.5, 0.0, 0.4891], ["Ga", 0.6667, 0.3333, 0.4891], ["Ga", 0.8333, 0.6667, 0.4891], ["Ga", 0.8333, 0.1667, 0.4891], ["N", 0.1667, 0.6667, 0.4754], ["N", 0.3333, 1.0, 0.4754], ["N", 0.1667, 0.1667, 0.4754], ["N", 0.3333, 0.5, 0.4754], ["N", 0.5, 0.8333, 0.4754], ["N", 0.5, 0.3333, 0.4754], ["N", 0.6667, 0.6667, 0.4754], ["N", 0.8333, 1.0, 0.4754], ["N", 0.6667, 0.1667, 0.4754], ["N", 0.8333, 0.5, 0.4754], ["N", 0.0, 0.8333, 0.4754], ["N", 1.0, 0.3333, 0.4754], ["Ga", 0.1667, 0.6667, 0.4335], ["Ga", 0.3333, 1.0, 0.4335], ["Ga", 0.1667, 0.1667, 0.4335], ["Ga", 0.3333, 0.5, 0.4335], ["Ga", 0.5, 0.8333, 0.4335], ["Ga", 0.5, 0.3333, 0.4335], ["Ga", 0.6667, 0.6667, 0.4335], ["Ga", 0.8333, 1.0, 0.4335], ["Ga", 0.6667, 0.1667, 0.4335], ["Ga", 0.8333, 0.5, 0.4335], ["Ga", 0.0, 0.8333, 0.4335], ["Ga", 1.0, 0.3333, 0.4335], ["N", 0.0, 0.5, 0.4199], ["N", 0.1667, 0.8333, 0.4199], ["N", 0.0, 0.0, 0.4199], ["N", 0.1667, 0.3333, 0.4199], ["N", 0.3333, 0.6667, 0.4199], ["N", 0.3333, 0.1667, 0.4199], ["N", 0.5, 0.5, 0.4199], ["N", 0.6667, 0.8333, 0.4199], ["N", 0.5, 0.0, 0.4199], ["N", 0.6667, 0.3333, 0.4199], ["N", 0.8333, 0.6667, 0.4199], ["N", 0.8333, 0.1667, 0.4199], ["Ga", 0.0, 0.5, 0.378], ["Ga", 0.1667, 0.8333, 0.378], ["Ga", 0.0, 0.0, 0.378], ["Ga", 0.1667, 0.3333, 0.378], ["Ga", 0.3333, 0.6667, 0.378], ["Ga", 0.3333, 0.1667, 0.378], ["Ga", 0.5, 0.5, 0.378], ["Ga", 0.6667, 0.8333, 0.378], ["Ga", 0.5, 0.0, 0.378], ["Ga", 0.6667, 0.3333, 0.378], ["Ga", 0.8333, 0.6667, 0.378], ["Ga", 0.8333, 0.1667, 0.378], ["N", 0.1667, 0.6667, 0.3643], ["N", 0.3333, 1.0, 0.3643], ["N", 0.1667, 0.1667, 0.3643], ["N", 0.3333, 0.5, 0.3643], ["N", 0.5, 0.8333, 0.3643], ["N", 0.5, 0.3333, 0.3643], ["N", 0.6667, 0.6667, 0.3643], ["N", 0.8333, 1.0, 0.3643], ["N", 0.6667, 0.1667, 0.3643], ["N", 0.8333, 0.5, 0.3643], ["N", 0.0, 0.8333, 0.3643], ["N", 1.0, 0.3333, 0.3643], ["H", 0.3333, 1.0, 0.3425], ["H", 0.1667, 0.1667, 0.3425], ["H", 0.3333, 0.5, 0.3425], ["H", 0.5, 0.8333, 0.3425], ["H", 0.6667, 0.6667, 0.3425], ["H", 0.6667, 0.1667, 0.3425], ["H", 0.8333, 0.5, 0.3425], ["H", 0.0, 0.8333, 0.3425], ["H", 1.0, 0.3333, 0.3425], ["Ga", 0.9921, 0.4943, 0.0028], ["Ga", 0.1576, 0.8249, 0.002], ["Ga", 0.9962, 0.0021, 0.9991], ["Ga", 0.1636, 0.3367, 0.9993], ["Ga", 0.3302, 0.6667, 0.0002], ["Ga", 0.3269, 0.1654, 0.0015], ["Ga", 0.494, 0.4975, 0.0012], ["Ga", 0.6624, 0.8331, 0.9985], ["Ga", 0.4952, 0.9965, 0.0006], ["Ga", 0.6595, 0.3304, 0.0003], ["Ga", 0.8265, 0.6619, 0.9976], ["Ga", 0.8288, 0.1656, 0.9993], ["N", 0.162, 0.6622, 0.0147], ["N", 0.3264, 0.9959, 0.0135], ["N", 0.162, 0.1683, 0.0136], ["N", 0.329, 0.5001, 0.0142], ["N", 0.4978, 0.8326, 0.014], ["N", 0.4941, 0.3304, 0.0146], ["N", 0.6636, 0.6665, 0.0124], ["N", 0.8286, 0.999, 0.0132], ["N", 0.6622, 0.1644, 0.0136], ["N", 0.8249, 0.4978, 0.0141], ["N", 0.9927, 0.8317, 0.0126], ["N", 0.9951, 0.3284, 0.0142], ["Ga", 0.1668, 0.6661, 0.0561], ["Ga", 0.3329, 0.9997, 0.0556], ["Ga", 0.1657, 0.1672, 0.0553], ["Ga", 0.3324, 0.4998, 0.0555], ["Ga", 0.5003, 0.8332, 0.0554], ["Ga", 0.4996, 0.3331, 0.0559], ["Ga", 0.667, 0.6673, 0.0547], ["Ga", 0.8325, 0.9999, 0.0549], ["Ga", 0.6666, 0.1666, 0.0553], ["Ga", 0.8316, 0.5001, 0.0556], ["Ga", 0.9981, 0.8331, 0.055], ["Ga", 0.9995, 0.3319, 0.0556], ["N", 0.0, 0.5, 0.0693], ["N", 0.1667, 0.8333, 0.0693], ["N", 0.0, 0.0, 0.0693], ["N", 0.1667, 0.3333, 0.0693], ["N", 0.3333, 0.6667, 0.0693], ["N", 0.3333, 0.1667, 0.0693], ["N", 0.5, 0.5, 0.0693], ["N", 0.6667, 0.8333, 0.0693], ["N", 0.5, 0.0, 0.0693], ["N", 0.6667, 0.3333, 0.0693], ["N", 0.8333, 0.6667, 0.0693], ["N", 0.8333, 0.1667, 0.0693], ["Ga", 0.0, 0.5, 0.1111], ["Ga", 0.1667, 0.8333, 0.1111], ["Ga", 0.0, 0.0, 0.1111], ["Ga", 0.1667, 0.3333, 0.1111], ["Ga", 0.3333, 0.6667, 0.1111], ["Ga", 0.3333, 0.1667, 0.1111], ["Ga", 0.5, 0.5, 0.1111], ["Ga", 0.6667, 0.8333, 0.1111], ["Ga", 0.5, 0.0, 0.1111], ["Ga", 0.6667, 0.3333, 0.1111], ["Ga", 0.8333, 0.6667, 0.1111], ["Ga", 0.8333, 0.1667, 0.1111], ["N", 0.1667, 0.6667, 0.1248], ["N", 0.3333, 1.0, 0.1248], ["N", 0.1667, 0.1667, 0.1248], ["N", 0.3333, 0.5, 0.1248], ["N", 0.5, 0.8333, 0.1248], ["N", 0.5, 0.3333, 0.1248], ["N", 0.6667, 0.6667, 0.1248], ["N", 0.8333, 1.0, 0.1248], ["N", 0.6667, 0.1667, 0.1248], ["N", 0.8333, 0.5, 0.1248], ["N", 0.0, 0.8333, 0.1248], ["N", 1.0, 0.3333, 0.1248], ["Ga", 0.1667, 0.6667, 0.1667], ["Ga", 0.3333, 1.0, 0.1667], ["Ga", 0.1667, 0.1667, 0.1667], ["Ga", 0.3333, 0.5, 0.1667], ["Ga", 0.5, 0.8333, 0.1667], ["Ga", 0.5, 0.3333, 0.1667], ["Ga", 0.6667, 0.6667, 0.1667], ["Ga", 0.8333, 1.0, 0.1667], ["Ga", 0.6667, 0.1667, 0.1667], ["Ga", 0.8333, 0.5, 0.1667], ["Ga", 0.0, 0.8333, 0.1667], ["Ga", 1.0, 0.3333, 0.1667], ["N", 0.0, 0.5, 0.1804], ["N", 0.1667, 0.8333, 0.1804], ["N", 0.0, 0.0, 0.1804], ["N", 0.1667, 0.3333, 0.1804], ["N", 0.3333, 0.6667, 0.1804], ["N", 0.3333, 0.1667, 0.1804], ["N", 0.5, 0.5, 0.1804], ["N", 0.6667, 0.8333, 0.1804], ["N", 0.5, 0.0, 0.1804], ["N", 0.6667, 0.3333, 0.1804], ["N", 0.8333, 0.6667, 0.1804], ["N", 0.8333, 0.1667, 0.1804], ["Ga", 0.0, 0.5, 0.2222], ["Ga", 0.1667, 0.8333, 0.2222], ["Ga", 0.0, 0.0, 0.2222], ["Ga", 0.1667, 0.3333, 0.2222], ["Ga", 0.3333, 0.6667, 0.2222], ["Ga", 0.3333, 0.1667, 0.2222], ["Ga", 0.5, 0.5, 0.2222], ["Ga", 0.6667, 0.8333, 0.2222], ["Ga", 0.5, 0.0, 0.2222], ["Ga", 0.6667, 0.3333, 0.2222], ["Ga", 0.8333, 0.6667, 0.2222], ["Ga", 0.8333, 0.1667, 0.2222], ["N", 0.1667, 0.6667, 0.2359], ["N", 0.3333, 1.0, 0.2359], ["N", 0.1667, 0.1667, 0.2359], ["N", 0.3333, 0.5, 0.2359], ["N", 0.5, 0.8333, 0.2359], ["N", 0.5, 0.3333, 0.2359], ["N", 0.6667, 0.6667, 0.2359], ["N", 0.8333, 1.0, 0.2359], ["N", 0.6667, 0.1667, 0.2359], ["N", 0.8333, 0.5, 0.2359], ["N", 0.0, 0.8333, 0.2359], ["N", 1.0, 0.3333, 0.2359], ["H", 0.3333, 1.0, 0.2578], ["H", 0.1667, 0.1667, 0.2578], ["H", 0.3333, 0.5, 0.2578], ["H", 0.5, 0.8333, 0.2578], ["H", 0.6667, 0.6667, 0.2578], ["H", 0.6667, 0.1667, 0.2578], ["H", 0.8333, 0.5, 0.2578], ["H", 0.0, 0.8333, 0.2578], ["H", 1.0, 0.3333, 0.2578], ["O", 0.1617, 0.322, 0.6377], ["O", 0.2419, 0.4375, 0.6902], ["O", 0.6395, 0.5902, 0.783], ["O", 0.3236, 0.4294, 0.7931], ["O", 0.9257, 0.6894, 0.7911], ["Zn", 0.0531, 0.3755, 0.6676], ["O", 0.2954, 0.1936, 0.7499], ["O", 0.8532, 0.8337, 0.6845], ["O", 0.9724, 0.4792, 0.9643], ["O", 0.1483, 0.8016, 0.9617], ["O", 0.3661, 0.2667, 0.6895], ["Zn", 0.1516, 0.1849, 0.9384], ["O", 0.0028, 0.9868, 0.6399], ["O", 0.1922, 0.7121, 0.8049], ["Zn", 0.9159, 0.0819, 0.7486], ["O", 0.7667, 0.2574, 0.8478], ["Zr", 0.5143, 0.8328, 0.6664], ["Zn", 0.8815, 0.5109, 0.7022], ["Zr", 0.4772, 0.331, 0.9356], ["O", 0.3097, 0.3086, 0.9122], ["Zn", 0.1886, 0.6797, 0.6583], ["O", 0.5292, 0.8073, 0.7455], ["O", 0.2757, 0.3298, 0.8532], ["O", 0.7571, 0.3167, 0.9085], ["O", 0.5374, 0.1599, 0.6902], ["O", 0.5648, 0.5671, 0.84], ["O", 0.5918, 0.4783, 0.9066], ["O", 0.6044, 0.3276, 0.7467], ["Zn", 0.8194, 0.7657, 0.7694], ["Zr", 0.2139, 0.273, 0.7217], ["O", 0.6047, 0.1088, 0.7936], ["O", 0.3373, 0.1987, 0.6369], ["Zr", 0.0857, 0.249, 0.8703], ["Zr", 0.584, 0.2141, 0.8295], ["O", 0.9937, 0.1886, 0.9124], ["O", 0.1273, 0.0504, 0.8027], ["Zr", 0.997, 0.6307, 0.9379], ["O", 0.7217, 0.3884, 0.8007], ["O", 0.157, 0.8302, 0.7506], ["Zn", 0.7359, 0.6514, 0.9221], ["O", 0.7012, 0.5129, 0.6921], ["O", 0.5179, 0.5125, 0.6396], ["O", 0.6615, 0.4145, 0.8542], ["Zr", 0.296, 0.9753, 0.9404], ["Zr", 0.882, 0.4403, 0.8762], ["O", 0.1647, 0.3531, 0.9593], ["O", 0.791, 0.9311, 0.7933], ["O", 0.8339, 0.6448, 0.9579], ["O", 0.0432, 0.6835, 0.6876], ["Zr", 0.7493, 0.569, 0.8226], ["Zr", 0.9834, 0.8486, 0.8808], ["Zr", 0.0222, 0.8313, 0.6654], ["Zn", 0.3364, 0.5052, 0.9397], ["Zn", 0.0631, 0.7445, 0.8263], ["O", 0.3453, 0.6751, 0.9614], ["Zr", 0.6284, 0.9492, 0.7778], ["O", 0.3081, 0.1502, 0.9613], ["O", 0.0322, 0.3938, 0.8632], ["O", 0.4504, 0.2759, 0.8058], ["Zn", 0.4821, 0.6102, 0.8074], ["O", 0.8183, 0.1694, 0.9591], ["O", 0.5037, 0.7923, 0.8054], ["Zn", 0.1601, 0.4226, 0.7759], ["O", 0.6203, 0.3004, 0.9616], ["O", 0.0305, 0.5073, 0.9114], ["O", 0.9073, 0.6498, 0.9003], ["Zn", 0.2623, 0.246, 0.8146], ["O", 0.8746, 0.7906, 0.8415], ["O", 0.4957, 0.0034, 0.6427], ["O", 0.05, 0.5108, 0.6401], ["Zn", 0.0027, 0.3509, 0.9374], ["Zr", 0.3412, 0.0022, 0.8762], ["Zr", 0.833, 0.9987, 0.9326], ["O", 0.353, 0.8725, 0.9098], ["O", 0.4611, 0.1426, 0.9166], ["Zr", 0.4806, 0.4092, 0.8684], ["O", 0.6582, 0.9981, 0.9154], ["Zr", 0.9491, 0.9908, 0.8222], ["O", 0.2022, 0.969, 0.6895], ["O", 0.0323, 0.1519, 0.6935], ["O", 0.1569, 0.8735, 0.8571], ["Zr", 0.4813, 0.8074, 0.9307], ["O", 0.8992, 0.4954, 0.7431], ["O", 0.8313, 0.8461, 0.9093], ["O", 0.6663, 0.8503, 0.9589], ["O", 0.6914, 0.0061, 0.6828], ["O", 0.98, 0.4133, 0.7875], ["O", 0.3409, 0.7707, 0.6944], ["Zr", 0.3676, 0.0804, 0.6652], ["O", 0.2154, 0.5923, 0.7489], ["Zr", 0.8794, 0.0243, 0.6688], ["O", 0.8791, 0.3422, 0.6873], ["Zr", 0.7126, 0.2009, 0.6667], ["O", 0.7751, 0.132, 0.7535], ["Zn", 0.2104, 0.819, 0.7133], ["O", 0.1626, 0.9594, 0.9091], ["O", 0.3979, 0.4642, 0.7363], ["Zr", 0.6529, 0.1663, 0.9341], ["Zr", 0.6844, 0.6508, 0.6683], ["O", 0.0819, 0.2643, 0.7501], ["O", 0.1887, 0.8579, 0.6389], ["O", 0.4523, 0.9892, 0.8444], ["O", 0.6712, 0.3072, 0.6387], ["Zn", 0.1439, 0.999, 0.7615], ["Zn", 0.9341, 0.3281, 0.8243], ["O", 0.9487, 0.9296, 0.7484], ["Zr", 0.0678, 0.639, 0.7691], ["O", 0.3594, 0.6956, 0.6391], ["Zn", 0.3683, 0.8299, 0.8203], ["O", 0.4779, 0.9871, 0.9608], ["O", 0.4758, 0.4726, 0.9624], ["Zr", 0.4775, 0.38, 0.7692], ["O", 0.672, 0.8273, 0.6408], ["O", 0.9209, 0.572, 0.8431], ["O", 0.9926, 0.0272, 0.9601], ["O", 0.9943, 0.1886, 0.8291], ["O", 0.8493, 0.6814, 0.6401], ["O", 0.0138, 0.0362, 0.8663], ["Zn", 0.5567, 0.3325, 0.7076], ["O", 0.4513, 0.6438, 0.9111], ["Zr", 0.3347, 0.3777, 0.6592], ["Zr", 0.7728, 0.3139, 0.7659], ["Zr", 0.3875, 0.6409, 0.7253], ["O", 0.5323, 0.6797, 0.6884], ["O", 0.8466, 0.1574, 0.6398], ["O", 0.427, 0.1986, 0.8616]]}, "definitions": "The barrier for holes is the channel's valence edge less the insulator's, and that for electrons is the insulator's conduction edge less the channel's. By our own rule, the glass's valence edge passes over one filled level for every 20 anions, which in oxides usually puts it 0.2 to 0.7 eV under the highest, and with nitrogen can put it further. Its conduction edge passes over up to as many empty levels that are spread over fewer than ten atoms.", "run_times": ["r²SCAN and HSE06 on the channel's crystal (4 atoms): 11 s on 16 vCPUs (Intel Xeon).", "melt, quench and vibrations of the glass with PET-MAD, 6 runs (109 atoms): 2,096 to 2,521 s each on 4 vCPUs (AMD EPYC).", "r²SCAN relaxation of the glass in the DFT code, 6 runs (109 atoms): 171 to 1,187 s each on 16 vCPUs (AMD EPYC, Intel Xeon).", "levels of the glass in the DFT code, once with HSE06 and twice with dielectric-dependent PBE0, 6 runs (109 atoms): 314 to 492 s each on 16 vCPUs (AMD EPYC, Intel Xeon).", "melt and quench of the insulator on the channel with PET-MAD, 10 runs (294 atoms): 824 to 2,091 s each on 16 vCPUs (AMD EPYC, Intel Xeon).", "r²SCAN relaxation of the stack in the DFT code, 10 runs (384 atoms): 339 to 1,074 s each on 16 vCPUs (AMD EPYC, Intel Xeon)."]}